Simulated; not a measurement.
{"defect": "a dangling bond on Si, backed by three Si", "passivant": "N in place of the Si", "place": "1.4 Å into the Si from interface 1, Si(001) under nitrided SiO₂", "stack": "nitrided SiO₂ on Si(001)", "series": ["one dangling bond's passivants (at H133, a dangling bond on Si, backed by three Si) in a stack of nitrided SiO₂ on Si(001), by the passivant"], "model": "The clean cell has 262 atoms and is 12.2 × 12.2 Å in the plane. It repeats 18 Å of Si and 12 Å of amorphous SiO₂, with no vacuum. In the plane the Si has r²SCAN's lattice constant (a = 5.444 Å). The film is one small, fully bonded network of about 2.3 g/cm³, which stands in for the glass. It has six N atoms near interface 1 and three near interface 2, but its band edges and permittivity are taken as the pure oxide's. The channel's atoms with one, two and three bonds to O or N number 4, 4 and 2 at interface 1, and 4, 6 and 1 at interface 2. The cell is one of 48 networks that were annealed by switching bonds under a model of springs, with five H atoms on chosen sorts of site. The learned potential PET-MAD relaxed the lowest, and r²SCAN chose among eight for a low energy, a clean gap, a small field in the channel and a usual density. The cell was aged until 47 anneals and pushes with PET-MAD proposed nothing that r²SCAN put 0.01 eV lower. r²SCAN then relaxed its atoms and its period. A real interface has many local structures, and this is only one.", "method": "Plane-wave PAW DFT in our DFT code, with waves that fade out about a cutoff of 510 eV and end at 561, the one k-point (¼, ¼, ¼) and 0.01 eV of Gaussian smearing. The meta-GGA r²SCAN and the screened hybrid HSE06 each relaxed all the atoms, at a fixed lattice. The learned potential PET-MAD, which knows no charge, relaxed 11 starts of the bare defect and 16 with the passivant, and proposed their forms. Rough neutral single points, and then the relaxed states' orbitals, suggested which charges could be stable with the Fermi level between about -1.6 and 2.7 eV on HSE06's scale below. No charge past ±4 was tried, nor past ±2 in a cell that differs from the clean one only by an O atom or an added H. r²SCAN relaxed the likeliest forms, and any that were built by rule, with the charge +1, 0 or −1 when bare and +1, 0, −1 or −2 with the passivant. HSE06 relaxed the lowest of them, and further starts. Each charge's lowest state was then solved again with a free spin and a search for lower electronic states. A charge counts only if it stays at the defect, and its periodic images are removed by this study's own solution of Komsa and Pasquarello's model for layered dielectrics. The single points are only of the charges that HSE06 holds. So small a cell can't show a shallow level. A layer's band edges are calculated apart, in the same functional on a k-mesh, and lined up by the potential at its inner atoms. They are the bulk material's, and lack a thin layer's confinement, though a monolayer's are those of the lone sheet. A crystal's have r²SCAN's shift from spin–orbit coupling, which nothing else has, and a glass's lie in the tails of its bands. No energy has vibrations or temperature.", "known_errors": "Against 10 measured activation energies of H₂'s reaction with dangling bonds and of the H's loss, with zero-point terms, HSE06 was 0.35 eV off on average (16% of their size). That missed our marks, but beat predicting no change between like cases. The others' mean misses were: HISS 0.36 eV (17%), r²SCAN 0.39 eV (18%). At the Si and Ge of a channel, its barriers counted from H₂ in the gas were on average 0.33 eV too low (21%), and its energies to free an H atom 0.48 eV too high (18%). Some of the measured barriers count from H₂ dissolved in the oxide, which could move that first error by 0.1 eV (6%) either way. Those are all in Si, SiGe, SiC or SiO₂, and no other material's, passivant's or step's energy was checked. r²SCAN's anharmonic X–H stretches were on average 2.6% from 12 measured ones, some of them on free surfaces. That failed our check, as it did no better between like cases than predicting no change. Against 10 measured levels of dangling bonds at Si and SiC under SiO₂, HSE06 was 0.58 eV off on average (28% of the gap). That failed our check, as it did no better between like cases than predicting no change. On Si its +1/0 levels were on average 0.31 eV too low (28%), and its 0/−1 levels 0.13 eV too high (12%). On SiC those of a C adatom over a second-layer C, which may not be the measured centre, were 2.01 eV too high (62%). Against 46 measured levels of main-group defects in bulk crystals, placed in the middle of such stacks' channels, HSE06 gave a value for 43, and was 0.13 eV off on average (7% of the gap). That missed our marks, but beat predicting no change between like cases. Against 24 measured levels of transition metals placed likewise, HSE06 was 0.18 eV off on average (13% of the gap). That passed our check. Against 9 measured levels in insulators, which are less surely assigned, HSE06 gave a value for 7, and was 0.54 eV off on average (8% of the insulator's calculated gap), mostly too low. That missed our marks, but beat predicting no change between like cases. Against 36 measured valence offsets at insulators, HSE06 was 0.73 eV off on average (36% of their size), mostly too low. That missed our marks, but beat predicting no change between like cases. HSE06's isotropic hyperfine couplings were a median of 22% from 9 measured ones. That missed our marks, but beat predicting no change between like cases. A 4×4 k-mesh moved r²SCAN's formation energies of seven defects by up to 0.03 eV (about 1%) in a stack on Si that is 12 Å wide, and a Si vacancy's by 0.18 eV (about 5%) in one of 11 Å. The search for forms had one round unless the method says two, and it can miss a lower one, above all in a glass. After one round, a harder search put some charge over 0.1 eV lower in r²SCAN in 18 of 70 random defects, by 0.55 eV on average (19% of those formation energies) and up to 1.3. After two, a third round did so in 8 of 50 others, by 0.47 eV on average (23% of those formation energies) and up to 1.0. A state with fewer than two unpaired electrons had our DFT code's light search for lower electronic states, and its standard one lowered none of 180 such states. In 139 defects, VASP's r²SCAN levels on the same structures differed by 0.02 eV on average (0.8% of the first layer's HSE06 gap). In 73 cases drawn at random, a wider search from another seed found a passivated form over 0.1 eV lower in r²SCAN for 21, by up to 3.44 eV (74% of its binding energy). In 69 cases, VASP's r²SCAN binding energy on the same structures differed by 0.03 eV on average (0.5%).", "notes": ["Bare: At a level outside the gap of Si, one of the two charges would in time give its carrier to those bands. It stays at the defect here, since this thin cell's gap is wider or its own atoms hold it.", "With the passivant: None of the other charges that were tried gave HSE06 a deep level in that range. This cell can't show a shallow level."], "conventions": "Edges, levels and orbitals count from each functional's own valence edge of Si, where that layer comes nearest to the bare defect. A built-in field makes that edge vary with depth, which moves any energy that changes the charge. A binding energy is what it takes to remove the passivant, and a reaction energy is negative where passivation gives energy off. A solid element has its r²SCAN structure, a dense k-mesh, and no spin unless it's Cr, Mn, Fe, Co or Ni. An energy at an edge or at mid-gap has the Fermi level there in Si, and each defect in its lowest held charge. Atoms keep their numbers in the clean stack, added ones follow those, and z runs across the layers. Each near atom is at its periodic image nearest the defect, so a bond may cross the cell's edge. An IAO charge is an atom's charge in our DFT code's intrinsic atomic orbitals.", "band_edges_eV": {"HSE06": {"Si": {"valence": 0.0, "conduction": 1.13}, "amorphous SiO₂": {"valence": -3.81, "conduction": 3.66}}, "HISS": {"Si": {"valence": 0.0, "conduction": 1.41}, "amorphous SiO₂": {"valence": -4.31, "conduction": 4.23}}, "TASK": {"Si": {"valence": 0.0, "conduction": 1.0}, "amorphous SiO₂": {"valence": -3.62, "conduction": 4.88}}, "r²SCAN": {"Si": {"valence": 0.0, "conduction": 0.76}, "amorphous SiO₂": {"valence": -3.22, "conduction": 3.14}}, "G₀W₀ from HSE06, in the bulk crystal, on HSE06's scale, with no like correction to the defect's levels": {"known_error": "G₀W₀'s edges aren't shown to be better than the hybrids'. It has no vertex terms or vibrations, its gap of Si is 1.41 eV, or 26% over the 1.12 measured at room temperature, and a start from r²SCAN made seven crystals' gaps 6 to 15% narrower.", "Si": {"valence": -0.55, "conduction": 0.86}}}, "reaction_energy_at_mid-gap_eV": {"exchanging atoms with N₂ molecules and Si": {"HSE06": -0.79, "HISS": -0.74, "r²SCAN": -0.87}}, "effect on the gap of Si": {"bare, it has a deep level in the gap; with the passivant, it is neutral across the gap": ["HSE06", "HISS", "r²SCAN"]}, "lowest_held_charges_as_the_Fermi_level_rises_through_that_gap": {"bare": {"HSE06": ["0", "−1"], "HISS": ["+1", "0", "−1"], "TASK": ["0", "−1"], "r²SCAN": ["0", "−1"]}, "passivated": {"HSE06": ["0"], "HISS": ["0"], "r²SCAN": ["0"]}}, "charge_transition_levels_eV": {"bare": {"+1/0": {"HSE06": -0.08, "HISS": 0.03, "TASK": -0.47, "r²SCAN": -0.33}, "0/−1": {"HSE06": 0.82, "HISS": 1.16, "TASK": 0.53, "r²SCAN": 0.56}}, "passivated": "No deep level was found."}, "agreement_of_the_functionals": {"all_give_the_reaction_with_the_elements_one_sign": true, "all_give_one_effect_on_the_gap": true}, "bare_at_mid-gap_in_HSE06": [{"charge": "0", "net_spin_moment_mu_B": 1, "atoms": [{"atom": "Si124", "bonds_angstrom": {"Si118": 2.326, "Si113": 2.342, "Si127": 2.378}, "bond_angles_degrees": [102.5, 109.3, 110.7], "iao_charge": -0.03, "iao_charge_in_the_clean_stack": 0.07}], "largest_move_of_a_host_atom_angstrom": {"within 5 Å": 0.06, "beyond": 0.01}, "hirshfeld_spins": {"Si124": 0.58}, "hyperfine_couplings_MHz": [{"atom": "Si124", "isotope": "Si-29", "isotropic": -311.6, "principal_values": [-449.4, -243.3, -242.0]}, {"atom": "Si108", "isotope": "Si-29", "isotropic": -39.0, "principal_values": [-47.6, -35.1, -34.2]}, {"atom": "Si103", "isotope": "Si-29", "isotropic": -30.9, "principal_values": [-37.3, -28.4, -27.0]}, {"atom": "Si127", "isotope": "Si-29", "isotropic": -10.2, "principal_values": [-18.8, -6.7, -5.0]}], "localised_orbitals": [{"eV": -0.37, "spin": "up", "filling": 1.0, "share_on_the_near_atoms": 0.47, "largest_shares": {"Si124": 0.22, "Si103": 0.04, "Si113": 0.04, "Si118": 0.04}}, {"eV": 1.16, "spin": "down", "filling": 0.0, "share_on_the_near_atoms": 0.72, "largest_shares": {"Si124": 0.4}}], "included_correction_for_periodic_images_eV": 0.0}], "passivated_in_HSE06": [{"charge": "0", "net_spin_moment_mu_B": 0, "atoms": [{"atom": "N263", "bonds_angstrom": {"Si118": 1.829, "Si127": 1.838, "Si113": 1.852}, "bond_angles_degrees": [111.3, 118.6, 118.8], "iao_charge": -0.96}], "new_bonds_angstrom": {"Si113–N263": 1.85, "Si118–N263": 1.83, "Si127–N263": 1.84}, "largest_move_of_a_host_atom_angstrom": {"within 5 Å": 0.45, "beyond": 0.25}, "included_correction_for_periodic_images_eV": 0.0, "near_atoms_angstrom": {"N263": [0.0, 0.0, 0.0], "Si118": [1.29, 1.09, -0.7], "Si127": [0.66, -1.68, 0.36], "Si113": [-1.73, 0.15, -0.63], "Si103": [-1.62, -1.6, -2.15], "Si108": [2.11, -0.31, -2.37], "N138": [1.22, -2.13, 2.05], "Si116": [-0.96, -3.23, -0.61], "Si117": [2.68, -1.96, -0.88], "Si97": [0.21, -0.99, -3.53], "Si129": [3.36, 1.4, 0.52], "Si106": [0.82, 3.15, -1.9], "Si104": [-2.57, 2.01, -1.99], "O228": [2.26, 0.25, 3.1], "Si123": [-3.82, -0.03, 0.64], "Si157": [2.53, -1.35, 2.87], "O212": [-3.54, -0.95, 1.96]}}], "higher_forms_with_the_passivant": {"charge 0": {"r²SCAN": [{"eV_higher": 0.88, "net_spin_moment_mu_B": 0, "new_bonds_angstrom": {"Si113–N263": 1.68, "Si118–N263": 1.68, "Si127–O207": 1.84}}]}}, "charges_tried_and_not_held_with_the_passivant": {"HSE06": {"+1": "a hole lay in the stack's own filled states, wholly or in part"}, "r²SCAN": {"+1": "a hole lay in the stack's own filled states, wholly or in part", "−1": "an electron lay in the stack's own empty states, wholly or in part", "−2": "an electron lay in the stack's own empty states, wholly or in part"}}, "run_times": ["r²SCAN relaxation in our DFT code, 19 runs (261 to 262 atoms): 54 to 906 s each on 16 vCPUs (AMD EPYC, Intel Xeon).", "search of the defect's forms with the learned potential PET-MAD, 2 runs (261 atoms): 178 to 321 s each on 16 vCPUs (AMD EPYC).", "r²SCAN single point with a search for lower states in our DFT code, 5 runs (261 to 262 atoms): 115 to 576 s each on 16 vCPUs (AMD EPYC, Intel Xeon).", "r²SCAN rough single points on the proposed forms in our DFT code, 3 runs (261 atoms): 58 to 580 s each on 16 vCPUs (AMD EPYC, Intel Xeon).", "HSE06 relaxation in our DFT code, 4 runs (261 to 262 atoms): 18 to 24 s each on one H200.", "HSE06 single point with a search for lower states in our DFT code, 4 runs (261 to 262 atoms): 33 to 38 s each on one H200.", "HISS single point with a search for lower states in our DFT code, 4 runs (261 to 262 atoms): 50 to 76 s each on one H200.", "TASK single point with a search for lower states in our DFT code, 4 runs (261 to 262 atoms): 108 to 199 s each on 16 vCPUs (AMD EPYC).", "HSE06 relaxation in our DFT code, 2 runs (261 atoms): 545 to 658 s each on 16 vCPUs (AMD EPYC, Intel Xeon).", "HSE06 single point with a search for lower states in our DFT code (261 atoms): 575 s on 32 vCPUs (AMD EPYC).", "HISS single point with a search for lower states in our DFT code (261 atoms): 52 s on one H100."]}